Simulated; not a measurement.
{"formula": "HfCoSi", "space_group": "P4/nmm", "property": "Bader charges", "method": {"name": "r²SCAN, with Bader's analysis of the density", "program": "our DFT code", "known_error": "In our tests on over 100 crystals, our DFT code's and VASP's mean charges of an element differed by 0.01 e in the median, and by about 0.3 e at most, in perchlorates, where our DFT code's match a calculation with all the electrons."}, "notes": ["A Bader charge is not an oxidation state: in a salt it's usually smaller, and in an alloy it also counts how the atoms share the space.", "Our own script averages the atoms' charges, and gives any maximum of the density on a bond between two like atoms of a non-metal or metalloid to those atoms.", "Electrons between the atoms, as in an electride, count as an atom's unless the density has a maximum there.", "The values leave out spin–orbit coupling.", "The remaining notes are on the crystal's structure and ground state.", "r²SCAN puts the magnetic metals Cr, Fe and Co too low in energy beside many of their compounds, so one that has been made can seem unstable, most of all where that element is among its competing phases."], "caution": "The crystal's structure or ground state is in some doubt; see the notes after the results.", "structure": {"origin_choice": 2, "cell": {"a": 3.706, "c": 6.321}, "sites": [["Hf", "2c", 0.25, 0.25, 0.3311], ["Co", "2a", 0.75, 0.25, 0], ["Si", "2c", 0.25, 0.25, 0.7825]], "relaxed_in": "r²SCAN", "starting_structure": "a calculated one from the Open Quantum Materials Database"}, "values": {"mean_charges_e": {"Hf": 1.5, "Co": -0.61, "Si": -0.89}, "mean_basin_volumes_Å3": {"Hf": 14.4, "Co": 12.1, "Si": 16.9}}, "ground_state": {"method": "r²SCAN", "program": "our DFT code", "energy_above_hull_meV_per_atom": 33, "magnetic_order": "none"}, "notes_on_the_results": {"notes": ["The remaining notes are on the crystal's structure and ground state.", "The crystal lies 33 meV per atom above another structure of this formula, one from the Materials Project in space group Pnma."]}, "run_times": {"this_property": ["Our DFT code, r²SCAN single point with Bader charges (6 atoms, 980 k-points): 44 s on 4 vCPUs (Intel Xeon)."]}}